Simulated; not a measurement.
{"defect": "Cl in place of O", "place": "8.6 Å from the electrode's outer plane at interface 1, in the amorphous HfO₂", "stack": "amorphous HfO₂ between Ru(0001) electrodes", "series": ["Cl in place of O, in a stack of amorphous HfO₂ between Ru(0001) electrodes, by its depth", "Impurities in place of O in the middle of the oxide, in a stack of amorphous HfO₂ between Ru(0001) electrodes, by the element", "Cl in place of O in the middle of the oxide, for amorphous HfO₂ between electrodes, by the electrode"], "model": "The clean cell has 204 atoms and an area of 95 Å², with sides of 9.8 and 9.8 Å. It repeats the electrode and the oxide with no vacuum, so it's a shorted capacitor with two interfaces, whose outer planes of metal are 19.0 Å apart. The electrode is 5 atomic planes of hcp Ru(0001). It has r²SCAN's lattice. The oxide has its exact formula, with no further oxygen for the electrode. So thin a glass lies partly in layers along the electrodes. The learned potential PET-MAD melted the oxide and cooled it over 19 ps to its bulk's density, with springs that kept the electrode whole and the layers from mixing. r²SCAN took the lowest of 2 such stacks, tried 14 local disturbances on it (none of the last round lowered it by over 0.06 eV), and relaxed its atoms and period. It is one model, and a real interface has many structures. A barrier comes from a straight line through the oxide's inner potentials, extended towards the metal, though in a glass they can bend. ", "method": "Plane-wave PAW DFT, with waves that fade out about a cutoff of 510 eV and end at 561, a shifted 2×2×1 k-mesh and 0.2 eV of Gaussian smearing, extrapolated to none. The meta-GGA r²SCAN and the screened hybrid HSE06 each relaxed all the atoms, and the meta-GGA LAK is a single point on r²SCAN's structures. Each functional's last run had a search for lower electronic states, and a free spin unless a note says otherwise. A hybrid gives the oxide the widest gap of these, and is the least suited to the metal. The learned potential PET-MAD relaxed 15 starts at this site. r²SCAN relaxed 3 of the resulting forms, and then the lowest with its ions moved as for a higher and a lower charge. HSE06 began from r²SCAN's lowest, from any near rival of another charge, and with those moves if a level lay near the Fermi level. Before r²SCAN's lowest form was chosen, another learned potential relaxed 64 distortions of the best so far, and r²SCAN relaxed 2 of the new forms that it gave. The lattice is the clean stack's. Every formation energy includes r²SCAN's step to a 4×4×1 mesh, which is −0.04 eV. The oxide's band edges are its bulk's in the same functional, lined up by the potential at its inner atoms. A glass's lie in the tails of its bands. The cell is neutral, so any charge on the defect comes from the electrodes, whose Fermi level sets it. Every value is for this cell's 10.5 × 10¹³ defects per cm², with no correction to a lone defect. Inside the oxide that density favours smaller charges, lowers a positive defect's levels and raises a negative one's. No value has vibrations or temperature.", "known_errors": "Against 10 measured barriers for electrons, in stacks with stoichiometric interfaces, HSE06 was 1.34 eV off on average (42% of their size), mostly too low. That failed our check, as it did no better between like cases than predicting no change. Against 8 measured barriers for electrons, in stacks with oxidised interfaces, HSE06 was 0.80 eV off on average (25% of their size), mostly too low. That failed our check, as it did no better between like cases than predicting no change. A defect's shift of the barrier had the measured sign in 9 of 9 cases in HSE06, as a median over sites, though 7 of those medians were under 0.1 eV. No formation energy or size of a shift was checked. Where this model's barriers differ from a real gate's, a defect inside the oxide can take another charge there, and its energy differs by about its charge times that. In r²SCAN, doubling the cell's area (at one k-point) lowered the formation energies of charged defects inside the oxide by 0.07 to 0.21 eV in HfO₂ (four cases, averaging 3.5% of their mean size) and by 0.4 to 0.5 eV in SiO₂ (three, 23%). It moved two in amorphous Al₂O₃ by −0.1 and +0.7 eV, the second of which had rebuilt the small cell's glass, and two at an interface by up to 0.06 eV. A harder search, from other random starts, agreed within 0.02 eV in 22 of 23 sampled cases, and lowered one O vacancy in a glass by 1.4 eV (23%). Both used only PET-MAD. Further starts from another learned potential lowered 5 of 50 cases by over 0.1 eV, by a median of 0.4 eV (19%) and up to 4.8, and the method says whether this case had those. No search annealed, so a lower form can still be missed, above all in a glass.", "notes": ["In HSE06 and r²SCAN the bonding also changed over 5 Å from the defect (Hf144–O147), which is particular to this model, and the bands' shifts include that dipole. Atoms there moved by up to 0.9 Å, so in another cell the energy could differ by half an eV or more.", "With a free spin HSE06 makes a false magnet of this electrode (0.26 μB on its average atom), so its values here have no spin."], "conventions": "A formation energy exchanges atoms with Cl₂ molecules and O₂ molecules. Edges and peaks count from the Fermi level, and the near atoms' places from the defect, with z rising through the oxide from interface 1 to 2. The barrier runs from the Fermi level to the oxide's conduction edge, and HSE06's is for its own relaxed stack. The bands' shift fades towards a far electrode because the two are shorted. A peak is one in the density of Kohn–Sham states on the oxide's atoms near the defect, between −5 and +2.8 eV, and isn't a charge transition level. An orbital of both spins that lay wholly on those atoms would count as two states. The defect's charge state counts from the clean site, and is inferred from the count of electrons, the spin and the electrode's gain of Bader electrons, where those agree. Other charge states are given if they were found within 0.7 eV in r²SCAN, or 0.35 in HSE06. The electrode's gain is a tenth to four fifths of the charge, since the oxide's polarisation offsets part of it, and its outer layer can take part.", "the_site_in_the_clean_stack_in_r²SCAN": [{"atom": "O199", "bonds_angstrom": ["Hf 1.98", "Hf 2.12", "Hf 2.51"], "bader_charge": -1.33}], "inferred_charge_state": {"HSE06": "+1", "LAK": "+1", "r²SCAN": "+1"}, "electron_barrier_of_the_clean_interface_eV": {"HSE06": 2.27, "LAK": 1.93, "r²SCAN": 1.87}, "agreement_of_the_functionals": {"formation_energy": "the same sign in all, with a spread of 0.46 eV, or 27% of its mean size"}, "relaxed_structure": {"HSE06": {"bonds_angstrom": {"Cl205": {"Hf83": 2.6, "Hf138": 2.62, "Hf164": 2.66}}, "new_bonds_between_host_atoms_angstrom": {"O113–Hf160": 2.14, "O116–Hf185": 2.27, "O130–Hf164": 2.8, "Hf138–O143": 2.3}, "broken_bonds_angstrom": {"Hf94–O116": 3.18, "Hf98–O143": 3.59, "O113–Hf146": 3.86, "Hf115–O178": 2.98, "O128–Hf129": 2.88, "O143–Hf182": 3.73, "Hf144–O147": 3.12}, "largest_move_of_a_host_atom_angstrom": {"within 5 Å": 1.38, "beyond": 0.86}, "near_atoms_angstrom": {"Cl205": [0.0, 0.0, 0.0], "Hf83": [0.82, -1.31, 2.09], "Hf138": [2.5, 0.58, -0.56], "Hf164": [-2.19, 0.26, 1.47], "O113": [1.91, -1.37, -1.38], "O128": [-1.58, 2.11, 0.98], "O123": [-2.19, -1.68, 0.71], "O76": [1.21, 2.25, -1.26], "O81": [-2.72, 0.31, -0.97], "O171": [0.64, -2.86, 0.76], "O145": [2.71, -1.03, 0.96], "Hf193": [-0.61, 2.99, -0.55], "O106": [2.32, 1.62, 1.28], "O109": [-0.89, -0.42, 2.94], "O133": [-1.03, -2.29, -1.86], "O97": [-1.01, 1.7, -2.47], "Hf202": [-1.69, -0.54, -2.74]}}, "r²SCAN": {"bonds_angstrom": {"Cl205": {"Hf83": 2.6, "Hf138": 2.62, "Hf164": 2.65, "Hf193": 3.07, "Hf202": 3.17}}, "new_bonds_between_host_atoms_angstrom": {"O113–Hf160": 2.14, "O116–Hf185": 2.29, "Hf138–O143": 2.3}, "broken_bonds_angstrom": {"Hf94–O116": 3.14, "Hf98–O143": 3.55, "O113–Hf146": 3.84, "Hf115–O178": 2.91, "Hf144–O147": 3.1}, "largest_move_of_a_host_atom_angstrom": {"within 5 Å": 1.37, "beyond": 0.84}}}, "other_minima_without_the_electronic_search": {"HSE06": [{"eV_higher": 0.41, "bonded_to": "four Hf"}], "r²SCAN": [{"eV_higher": 0.37, "bonded_to": "four Hf"}, {"eV_higher": 0.5, "bonded_to": "four Hf"}]}, "electrons": {"HSE06": {"oxide_edges_nearest_the_defect_in_the_clean_stack_eV": {"valence": -3.12, "conduction": 2.43}, "those_edges_as_the_layer_of_defects_shifts_them_eV": {"valence": -3.12, "conduction": 2.43}, "peaks_that_it_adds_in_that_gap": "none found", "bader_electrons_gained_by_the_electrode": 0.39, "bader_charges": {"Cl205": -0.73, "Hf83": 2.68, "Hf138": 2.76, "Hf164": 2.68}, "their_changes_from_the_clean_stack": {"Hf83": -0.02, "Hf138": -0.01, "Hf164": -0.04}, "shift_of_the_oxide's_bands_eV_by_distance_from_that_interface": {"4 Å": -0.13, "7 Å": -0.02, "11 Å": -0.05, "13 Å": -0.06, "15 Å": 0.0}}, "LAK": {"oxide_edges_nearest_the_defect_in_the_clean_stack_eV": {"valence": -2.52, "conduction": 2.07}, "those_edges_as_the_layer_of_defects_shifts_them_eV": {"valence": -2.52, "conduction": 2.06}, "peaks_that_it_adds_in_that_gap": "none found", "bader_electrons_gained_by_the_electrode": 0.42, "bader_charges": {"Cl205": -0.75, "Hf83": 2.69, "Hf138": 2.76, "Hf164": 2.69, "Hf193": 2.75, "Hf202": 2.79}, "their_changes_from_the_clean_stack": {"Hf83": -0.02, "Hf138": 0.0, "Hf164": -0.04, "Hf193": 0.01, "Hf202": 0.0}, "spin_on_the_near_atoms_muB": 0.0, "shift_of_the_oxide's_bands_eV_by_distance_from_that_interface": {"4 Å": -0.12, "7 Å": -0.02, "11 Å": -0.04, "13 Å": -0.05, "15 Å": 0.0}}, "r²SCAN": {"oxide_edges_nearest_the_defect_in_the_clean_stack_eV": {"valence": -2.44, "conduction": 2.0}, "those_edges_as_the_layer_of_defects_shifts_them_eV": {"valence": -2.45, "conduction": 2.0}, "peaks_that_it_adds_in_that_gap": "none found", "bader_electrons_gained_by_the_electrode": 0.38, "bader_charges": {"Cl205": -0.73, "Hf83": 2.63, "Hf138": 2.71, "Hf164": 2.63, "Hf193": 2.69, "Hf202": 2.74}, "their_changes_from_the_clean_stack": {"Hf83": -0.02, "Hf138": 0.0, "Hf164": -0.04, "Hf193": 0.0, "Hf202": 0.0}, "spin_on_the_near_atoms_muB": 0.0, "shift_of_the_oxide's_bands_eV_by_distance_from_that_interface": {"4 Å": -0.12, "7 Å": -0.02, "11 Å": -0.04, "13 Å": -0.05, "15 Å": 0.01}}}, "run_times": ["search of the defect's forms with the learned potential PET-MAD (204 atoms): 176 s on 16 vCPUs (Intel Xeon).", "relaxation with r²SCAN, 9 runs (204 atoms): 102 to 2,111 s each on 16 vCPUs (AMD EPYC, AMD EPYC 9755, Intel Xeon, Intel Xeon 6975P-C, Intel Xeon Platinum 8375C).", "single point with r²SCAN, 5 runs (204 atoms): 399 to 2,295 s each on 16 vCPUs (AMD EPYC, AMD EPYC 9755).", "relaxations with a learned potential, and not DFT (204 atoms): 13 s on one shared H100.", "single point with HSE06, 3 runs (204 atoms): 61 to 1,235 s each on one H200.", "relaxation with HSE06 (204 atoms): 37 s on one H100.", "relaxation with HSE06, 3 runs (204 atoms): 510 to 989 s each on 32 vCPUs (AMD EPYC, Intel Xeon).", "single point with HSE06 (204 atoms): 2,002 s on 32 vCPUs (AMD EPYC).", "single point with LAK, 3 runs (204 atoms): 2,845 to 6,884 s each on 16 vCPUs (AMD EPYC)."]}